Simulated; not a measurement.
{"formula": "MgMnGeO4", "space_group": "Pnma", "property": "effective masses", "method": {"name": "r²SCAN+U without spin–orbit coupling or phonons, as the bare bands' conductivity masses, averaged over each edge's carriers at 300 K", "program": "The DFT code and BoltzTraP2 26.3.1"}, "notes": ["A carrier's mass is the harmonic mean over directions.", "The distance to the next band is the least at one k-point, among the states within 0.1 eV of the edge.", "The moments are held in their order, which a real crystal may have lost at 300 K. Another order, even of nearly the same energy, can halve or double a heavy mass.", "Values are capped at 50 mₑ. A heavier mass is only rough, and the interpolation's noise can make it far too light.", "These masses can depend strongly on the U, and with the same U two codes differed by a quarter in one of our tests. Real carriers in such a crystal may hop as small polarons, which are left out.", "Coordinates of k are in the reciprocal axes of the conventional cell.", "The remaining notes are on the crystal's structure and ground state.", "In our tests on oxides of divalent Mn or Ni, the gap in r²SCAN with a U was mostly too narrow, by up to 1.8 eV.", "r²SCAN+U can choose the wrong magnetic order, or give one to a crystal that really has none."], "caution": "Some of these results are doubtful; see the notes after them.", "structure": {"cell": {"a": 10.64, "b": 6.178, "c": 4.954}, "sites": [["Mg", "4a", 0, 0, 0], ["Mn", "4c", 0.2223, 0.25, 0.5103], ["Ge", "4c", 0.4102, 0.25, 0.0692], ["O", "4c", 0.058, 0.25, 0.2585], ["O", "4c", 0.4145, 0.25, 0.7194], ["O", "8d", 0.158, 0.5249, 0.7335]], "relaxed_in": "r²SCAN+U (U = 1.7 eV on Mn)", "starting_structure": "a calculated one from the Materials Project"}, "values": {"electron_mass_mₑ": 0.39, "electron_masses_by_direction_mₑ": {"along c": 0.36, "along b": 0.4, "along a": 0.41}, "electron_density_of_states_mass_mₑ": 0.38, "effective_density_of_conduction_states_at_300_K_per_cm3": 5.9e+18, "conduction_bottom_at": "Γ", "distance_to_the_next_conduction_band_of_its_spin_eV": 1.4, "hole_mass_mₑ": 22, "hole_masses_by_direction_mₑ": {"along b": 12, "along c": 28, "along a": "over 50"}, "hole_density_of_states_mass_mₑ": 24, "effective_density_of_valence_states_at_300_K_per_cm3": 3e+21, "valence_top_at": "zone-boundary point k = (0, 0, 0.5)", "distance_to_the_next_valence_band_of_its_spin_eV": 0.0}, "ground_state": {"method": "r²SCAN+U", "program": "dft", "energy_above_hull_meV_per_atom": 4, "magnetic_order": "antiferromagnetic"}, "notes_on_the_results": {"notes": ["Holes, whose edge lies at the zone-boundary point k = (0, 0, 0.5): 11.8 mₑ along b, 27.8 along c and 77 along a, with a harmonic mean of 22.4. Their density-of-states mass, with all bands and valleys, is 24.3 mₑ. Two bands of one spin meet at the edge, to within 5 meV."], "on_the_method": {"known_error": "We have no test on magnets or on bands as narrow as its holes', whose masses depend strongly on the functional and the U, and whose real carriers often hop as small polarons."}}, "run_times": {"this_property": ["r²SCAN+U single point with band energies, 6 runs (28 atoms, 120 k-points, spin-polarised): from 34 s (bands at 41 k-points) to 3.1 min (bands at 320 k-points) on 16 vCPUs, summing to 9.6 min.", "BoltzTraP2, band interpolation and Boltzmann transport (28 atoms, 10 bands, 261 irreducible k-points): 12 s on 4 vCPUs (AMD EPYC).", "Together these used 2.6 vCPU-hours."]}}